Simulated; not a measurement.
{"formula": "Mg2SeBr2", "space_group": "P-3m1", "property": "band gap", "method": {"name": "HSE06, without phonons or spin–orbit coupling, but for the values that name the coupling", "program": "dft", "known_error": "In our tests on 150 semiconductors to which it gave 1 to 4 eV, HSE06 missed the measured gap by 0.3 eV on average, and was up to about 1 eV too narrow in ionic ones."}, "notes": ["The change that spin–orbit coupling makes to the gap is from HSE06 made self-consistent with it.", "In our tests on 16 gaps under 4 eV, HSE06 with the coupling was 0.2 eV narrower than measured on average, and it can be 1 eV narrower in an ionic crystal."], "structure": {"cell": {"a": 3.842, "c": 9.415}, "sites": [["Mg", "2d", "1/3", "2/3", 0.1681], ["Se", "1a", 0, 0, 0], ["Br", "2d", "1/3", "2/3", 0.6736]], "relaxed_in": "r²SCAN+rVV10", "starting_structure": "a calculated one from the Alexandria database"}, "values": {"band_gap_eV": 3.95, "gap_type": "indirect", "valence_top_at": "Γ", "conduction_bottom_at": "M", "least_direct_gap_eV": 4.25, "least_direct_gap_at": "Γ", "band_gap_with_spin_orbit_eV": 3.81, "least_direct_gap_with_spin_orbit_eV": 4.1}, "ground_state": {"method": "r²SCAN+rVV10", "program": "dft", "energy_above_hull_meV_per_atom": 2, "band_gap_eV": 3.65, "magnetic_order": "none"}, "run_times": {"this_property": ["HSE06 single point with band energies (5 atoms, 50 k-points, bands at 2 k-points): 8 s on 16 vCPUs (Intel Xeon).", "r²SCAN+SOC single point with band energies (5 atoms, 75 k-points, with a search for the band edges over many further k-points): 8 s on 16 vCPUs (Intel Xeon).", "HSE06+SOC single point with band energies (5 atoms, 50 k-points, bands at 1 k-point): 27 s on 16 vCPUs (Intel Xeon).", "r²SCAN single point, 2 runs (5 atoms): 7 s (400 k-points) and 8 s (72 k-points) on 4 vCPUs (Intel Xeon).", "r²SCAN single point with band energies, 3 runs (5 atoms, 72 k-points): from 3 s (bands at 26 k-points) to 5 s (bands at 99 k-points) on 4 vCPUs (Intel Xeon), summing to 11 s.", "Together these used 13 vCPU-minutes."]}}